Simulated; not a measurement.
{"formula": "C10H6Cl4GaNSe2", "space_group": "P-1", "property": "refractive index and optical absorption", "method": {"name": "r²SCAN+rVV10 by independent particles, moved to HSE06's gap, without excitons, local fields, phonons or spin–orbit coupling", "program": "dft", "known_error": "In our tests on three crystals of molecules or rare-gas atoms the refractive index was 6 to 9% too high, partly because their relaxed cells are denser than the measured ones."}, "notes": ["Local fields, which are strong in a molecule or a molecular ion, would lower the index most along its bonds, and can halve the birefringence.", "The onsets rest on HSE06's gap, which is too narrow in such crystals, and leave out excitons, which lower a real edge and so take back much of that error, or reverse it. In our two tests, that gap lay 0.3 and 0.4 eV above the measured edge of absorption.", "Coordinates of k are in the reciprocal axes of the conventional cell."], "caution": "The crystal's structure or ground state is in some doubt; see the notes after the results.", "structure": {"cell": {"a": 7.485, "b": 9.76, "c": 10.176, "alpha": 100.22, "beta": 104.69, "gamma": 94.38}, "sites": [["N", "2i", 0.0676, 0.3714, 0.4894], ["H", "2i", 0.0676, 0.8969, 0.1907], ["H", "2i", 0.2052, 0.6827, 0.2299], ["H", "2i", 0.2668, 0.326, 0.7233], ["H", "2i", 0.3878, 0.6667, 0.465], ["H", "2i", 0.3953, 0.1047, 0.7549], ["H", "2i", 0.438, 0.8674, 0.6615], ["Ga", "2i", 0.3769, 0.2928, 0.091], ["C", "2i", 0.1037, 0.1359, 0.3874], ["C", "2i", 0.136, 0.2518, 0.503], ["C", "2i", 0.1495, 0.8919, 0.2938], ["C", "2i", 0.1767, 0.0083, 0.4043], ["C", "2i", 0.2251, 0.771, 0.3156], ["C", "2i", 0.2433, 0.2375, 0.6374], ["C", "2i", 0.2823, -0.001, 0.54], ["C", "2i", 0.3125, 0.1155, 0.6538], ["C", "2i", 0.3285, 0.7621, 0.4486], ["C", "2i", 0.3562, 0.874, 0.5589], ["Se", "2i", 0.0384, 0.8359, 0.7804], ["Se", "2i", 0.0691, 0.6122, 0.6741], ["Cl", "2i", 0.1239, 0.3562, 0.974], ["Cl", "2i", 0.3244, 0.0673, 0.0864], ["Cl", "2i", 0.3833, 0.677, 0.9907], ["Cl", "2i", 0.4412, 0.4148, 0.3039]], "relaxed_in": "r²SCAN+rVV10", "starting_structure": "a measured one from the Crystallography Open Database"}, "values": {"refractive_index_at_long_wavelengths": 2.12, "electronic_permittivity": 4.5, "refractive_index_at_589_nm": 2.49, "refractive_index_at_589_nm_by_polarisation": {"at 32° from a": 1.75, "at 25° from c": 2.34, "at 31° from b": 3.18}, "birefringence_at_long_wavelengths": 0.783, "birefringence_at_589_nm": 1.438, "abbe_number": null, "onset_of_direct_absorption_at_1_per_μm_eV": 1.84, "onset_above_band_gap_eV": 0.11, "onset_of_direct_absorption_at_10_per_μm_eV": 2.17, "direct_absorption_at_589_nm_per_μm": 5.3, "efficiency_of_an_ideal_solar_cell_0.5_μm_thick_by_direct_absorption_percent": 24.3}, "ground_state": {"method": "r²SCAN+rVV10", "program": "dft", "energy_above_hull_meV_per_atom": 221, "magnetic_order": "none"}, "notes_on_the_results": {"notes": ["Every transition is moved up by 0.49 eV, which makes the least direct gap 1.84 eV, as in HSE06. The band gap in HSE06 is 1.73 eV, and without phonons nothing is absorbed between the two.", "The transition across r²SCAN+rVV10's least direct gap, at the zone-boundary point k = (0, 0.5, −0.5), is forbidden or nearly so: its Kane energy 2|p|²/m is under 0.01 eV. The first transition at that point whose mean Kane energy is 1 eV or more lies 2.11 eV higher.", "Some polarisation reaches 1 per μm at 1.84 eV, and at 2.06 eV all of them do, a spread of 0.22 eV. The first polarisation lies nearly perpendicular to the ac plane and the last at 29° from a, 72° apart.", "Up to 9 eV, the mean ε₂, smoothed by 0.1 eV, has 5 peaks, of which the lowest in energy and the most prominent are 3.9 at 2.5 eV, 3.1 at 4.8 eV, 4.3 at 5.6 eV and 2.7 at 6.7 eV.", "Light of 589 nm lies above the direct gap, so the index there is the real part of a complex one, which we haven't tested and which can change fast with the wavelength. The mean index doesn't rise from 656 nm to 486, where it is 2.49 and 1.31, so it has no Abbe number.", "Sunlight (AM1.5G) offers 21.6 mA/cm² above the band gap of 1.73 eV, of which a film 500 nm thick on a mirror, with no reflection at its front, absorbs 18.5 by direct transitions. With only the radiative loss of a perfect absorber with that gap, a film's efficiency would be 24.3%.", "The remaining notes are on the crystal's structure and ground state.", "Its volume ends 6% smaller than in the measured structure from which it began. The calculation leaves out thermal and zero-point expansion.", "In our tests on crystals of molecules, so narrow a gap in r²SCAN+rVV10 was typically 25 to 40% narrower than HSE06's, which may itself be too narrow."]}, "run_times": {"this_property": ["HSE06 single point with band energies (48 atoms, 16 k-points, bands at 5 k-points): 2.1 min on 32 vCPUs (Intel Xeon).", "r²SCAN+rVV10 single point with independent-particle optics (48 atoms, 36 k-points, 272 bands, k·p interpolation between the k-points): 56 s on 16 vCPUs (AMD EPYC).", "r²SCAN+rVV10 single point with independent-particle optics (48 atoms, 36 k-points, 1 k-point for the optics, 62 empty bands): 32 s on 16 vCPUs (AMD EPYC).", "Together these used 91 vCPU-minutes."]}}